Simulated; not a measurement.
{"formula": "RhPt2Cu", "space_group": "R-3m", "property": "orbital make-up of the electronic states", "method": {"name": "r²SCAN, with Löwdin's projections of the states", "program": "our DFT code", "known_error": "In our tests on 61 crystals, our DFT code and VASP agreed within 0.05 eV on a centre and 1 point on a share nine times in ten, but another choice of orbitals often changes a share by 10 to 60% of itself, and typically moves a centre by 0.1 eV, or by 0.3 for an early metal's d and 0.7 for a metal's p."}, "notes": ["Our DFT code projects the states on free atoms' orbitals, made orthogonal by Löwdin's method, and our own script averages over energy, so counts and shares are approximate.", "A shell's centre is the mean energy of the middle 80% of its filled states, over all its element's atoms, and its marks are the means around their 10% and 90% points. Its count includes its share of the bonds, so a formally empty shell has one too.", "Energies are from the Fermi level, and states are counted down to −12 eV. A shell may have gaps between its marks, so its centre is a mean and needn't be a level. Weight in a distant band can pull a mark far out, and the centre too.", "Densities of states are of both spins, and are converged to about 5%, except beside narrow peaks and in dips. Those at the Fermi level are averaged over about 0.1 eV, so beside a steep edge they take in its tail.", "The rest of the states lies in shells that aren't named, such as most elements' outer s, or in no orbital, as between the atoms. Most metals' empty p shells aren't projected on, so their neighbours' counts and shares take in part of that weight.", "These states are calculated without spin–orbit coupling, which would split Pt 5d.", "The remaining notes are on the crystal's structure and ground state.", "The magnetic orders were compared without spin–orbit coupling, which is strong on Rh, and can change which is lowest."], "caution": "The crystal's structure or ground state is in some doubt; see the notes after the results.", "values": {"filled_shells": {"Rh 4d": {"electrons_per_atom": 8.2, "centre_eV": -2.74, "lower_mark_eV": -5.5, "upper_mark_eV": -0.5}, "Pt 5d": {"electrons_per_atom": 9.0, "centre_eV": -3.65, "lower_mark_eV": -6.1, "upper_mark_eV": -0.9}, "Cu 3d": {"electrons_per_atom": 9.7, "centre_eV": -2.45, "lower_mark_eV": -4.2, "upper_mark_eV": -1.2}}, "states_at_the_fermi_level_per_eV_per_atom": 1.09, "mean_states_per_eV_per_atom_in_ranges_from_the_fermi_level": {"−1.5 to 0 eV": 1.27, "−0.3 to 0 eV": 1.12, "0 to 0.3 eV": 1.09, "0 to 1.5 eV": 0.57}, "shares_at_the_fermi_level_percent": {"Pt 5d": 45, "Rh 4d": 42, "Cu 3d": 6, "the rest": 6}, "states_at_the_fermi_level_per_eV_per_atom_of_its_element": {"Rh 4d": 1.82, "Pt 5d": 0.99, "Cu 3d": 0.28}}, "structure": {"cell": {"a": 2.724, "c": 26.338}, "sites": [["Rh", "3a", 0, 0, 0], ["Pt", "6c", 0, 0, 0.2471], ["Cu", "3b", 0, 0, 0.5]], "relaxed_in": "r²SCAN", "starting_structure": "a calculated one from the Alexandria database"}, "ground_state": {"method": "r²SCAN", "program": "our DFT code", "energy_above_hull_meV_per_atom": 48, "magnetic_order": "ferromagnetic"}, "notes_on_the_results": {"notes": ["Within 1.5 eV of the Fermi level the density of states, per eV and atom and averaged over about 0.1 eV, is highest (1.70) at the lower end of that range. Within 1.5 eV of the Fermi level it is lowest (0.27) at the upper end of that range.", "The remaining notes are on the crystal's structure and ground state.", "The crystal lies 48 meV per atom above another structure of this formula, one from Alexandria in space group Cmmm.", "DFT often gives a metal weak moments that the real one lacks, so this one's may not be real."]}, "run_times": {"this_property": ["Our DFT code, r²SCAN single point with density of states, 2 runs (4 atoms, 28×28×28 k-mesh for the density of states, spin-polarised): 71 s (15×15×15 k-mesh) and 2.3 min (23×23×23 k-mesh) on 16 vCPUs (Intel Xeon)."]}}